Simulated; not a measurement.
{"formula": "ThRh2Cd", "space_group": "P4/mmm", "property": "electric field gradients and quadrupole couplings", "method": {"name": "r²SCAN", "program": "dft", "known_error": "In our tests on 74 crystals, 83 quadrupole couplings of various elements lay typically 10% from the measured ones, and within 25% four times in five, though small ones can be far off."}, "notes": ["The gradients are for atoms at rest. Vzz is the tensor's principal value of largest size. A coupling is the size of eQVzz/h, for the isotope's tabulated quadrupole moment Q (Stone, IAEA, INDC(NDS)-0833, 2021).", "Spin–orbit coupling is left out, which can move the gradients at and beside Th. In our tests it moved some heavy elements' by next to nothing, and Bi's in Bi₂Se₃ by over half.", "We haven't compared a gradient at Th with measurement, so the known error doesn't cover it."], "caution": "Some of these results are doubtful; see the notes after them.", "structure": {"cell": {"a": 4.513, "c": 3.727}, "sites": [["Th", "1a", 0, 0, 0], ["Rh", "2e", 0, 0.5, 0.5], ["Cd", "1c", 0.5, 0.5, 0]], "relaxed_in": "r²SCAN", "starting_structure": "a calculated one from the Open Quantum Materials Database"}, "values": {"sites": {"Th": {"Vzz_1e21_V_per_m2": 22.2, "asymmetry": 0.0, "Vzz_axis": "along c", "isotope": "229Th", "quadrupole_coupling_size_MHz": 1671, "highest_NQR_line_MHz": 501}, "Rh": {"Vzz_1e21_V_per_m2": -7.77, "asymmetry": 0.2}, "Cd": {"Vzz_1e21_V_per_m2": -1.8, "asymmetry": 0.0}}}, "ground_state": {"method": "r²SCAN", "program": "dft", "energy_above_hull_meV_per_atom": 0, "magnetic_order": "none"}, "notes_on_the_results": {"notes": ["At Rh and Cd, a coarser mesh of k-points may change the gradient by up to a quarter, or by 0.04 × 10²¹ V/m² where it is small.", "The remaining notes are on the crystal's structure and ground state.", "Learned potentials relaxed some other structures of this formula and put them higher, and DFT didn't calculate them, so one may still be lower."]}, "run_times": {"this_property": ["r²SCAN single point with electric field gradients (4 atoms, 12,960 k-points): 31 s on 16 vCPUs (Intel Xeon).", "r²SCAN single point with electric field gradients (4 atoms, 4,860 k-points): 30 s on 4 vCPUs (Intel Xeon).", "Together these used 10 vCPU-minutes."]}}